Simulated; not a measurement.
{"formula": "ScWN3", "space_group": "P2_1/m", "property": "point defect", "of": {"defect": "interstitial W"}, "method": {"name": "HSE06 supercell at one k-point, with the atoms held where r²SCAN left them after a search in PBEsol, and corrected for its size", "program": "VASP 6.6.1, with our DFT code for the band gap and the permittivities, and pydefect 0.10.1 for the correction"}, "notes": ["Charges from +6 to −2 were calculated, in a supercell of 80 atoms whose images lie 10.6 Å apart. There, at one mean-value k-point, away from Γ, VASP relaxed 23 defect structures with PBEsol, and then, with r²SCAN, the best at each charge that the defect held. A relaxation stops, often at its first step in the second functional, once it is predicted to gain under 4 meV more in the first or 8 meV in the second, and that gain is counted. One that runs out of steps may have up to 50 meV left. The size correction (after Kumagai and Oba) uses a static permittivity of 14 to 24 by axis.", "Each charge's spin was chosen at a k-point that splits degenerate levels, and in PBEsol unless another came close there, so a higher one may be the true one. Only its likeliest places were calculated, so a lower one may have been missed. Only the nearest neighbours are listed, so longer bonds may be left out.", "The remaining notes are on the crystal's structure and ground state.", "The gap in r²SCAN is typically 20 to 30% too narrow, by our tests."], "caution": "Some of these results are doubtful; see the notes after them.", "structure": {"cell": {"a": 5.319, "b": 3.466, "c": 7.907, "beta": 107.91}, "sites": [["Sc", "2e", 0.0291, 0.25, 0.3276], ["W", "2e", 0.4823, 0.25, 0.8165], ["N", "2e", 0.2062, 0.25, 0.606], ["N", "2e", 0.6291, 0.25, 0.1129], ["N", "2e", 0.783, 0.25, 0.759]], "relaxed_in": "r²SCAN", "starting_structure": "a calculated one from the Open Quantum Materials Database"}, "values": {"host_band_gap_eV": 2.58, "stable_charges": [5, 4, 3, 2, 1, 0], "further_charges_may_be_stable": true, "transition_levels": [{"charges": "+5/+4", "above_valence_band_eV": 0.4, "below_conduction_band_eV": 2.18}, {"charges": "+4/+3", "above_valence_band_eV": 1.48, "below_conduction_band_eV": 1.1}, {"charges": "+3/+2", "above_valence_band_eV": 1.55, "below_conduction_band_eV": 1.04}, {"charges": "+2/+1", "above_valence_band_eV": null, "below_conduction_band_eV": null}, {"charges": "+1/0", "above_valence_band_eV": null, "below_conduction_band_eV": null}]}, "ground_state": {"method": "r²SCAN", "program": "our DFT code", "energy_above_hull_meV_per_atom": 4, "magnetic_order": "none"}, "notes_on_the_results": {"notes": ["VASP then ran HSE06 on eight of the defect's structures and on the perfect cell, with the atoms held. Those are the states that were stable in r²SCAN or might become so, with any other spin that lay lowest in PBEsol but that neither of the two could hold, and the hybrid hasn't tested any other charge. The valence-band top is the perfect cell's highest level, moved by r²SCAN's step from its k-point to the true top, and the gap of 2.6 eV is HSE06's by our DFT code. These values leave out spin–orbit coupling, which hardly changes the ground state's gap.", "A carrier is widely spread in the hybrid. In so small a cell its exchange with itself and the size correction then make its level too deep, so that isn't settled.", "As the Fermi level rises through the gap, the defect's charge goes from +5 to +4, then +3, then +2, then +1, then 0. (+5/+4) lies 0.40 eV above the valence-band top and 2.18 eV below the conduction-band bottom. (+4/+3) lies 1.48 eV above the valence-band top and 1.10 eV below the conduction-band bottom. (+3/+2) lies 1.55 eV above the valence-band top and 1.04 eV below the conduction-band bottom. (+2/+1) isn't settled, and came out 2.30 eV above the valence-band top and 0.29 eV below the conduction-band bottom. (+1/0) isn't settled: at a charge of 0, a further electron may well be held like the one before it, but this method can't show by how much. It isn't known whether the defect can turn negative.", "Counting from the valence-band top, the study from r²SCAN's energies, in the same gap, has (+6/+5) at 0.07 eV; (+5/+4) at 0.48 eV; (+4/+3) at 1.46 eV; (+3/+2) at 1.52 eV; (+2/0) not settled.", "At a charge of +4, it has 5 N at 1.84 to 2.16 Å, and one N atom has moved 0.8 Å towards it. At a charge of +3, with one unpaired electron and 72% of the atoms' spin on one W, it has 5 N at 1.94 to 2.19 Å, and one N atom has moved 0.8 Å towards it. At a charge of +5, with one unpaired electron and 51% of the atoms' spin on one W, it has 5 N at 1.84 to 2.14 Å, and one N atom has moved 0.8 Å towards it. At a charge of +2, it has 5 N at 1.96 to 2.24 Å. At a charge of +1, with one unpaired electron and 43% of the atoms' spin on one W, it has 5 N at 1.96 to 2.24 Å.", "At a charge of +1 a carrier has a wide orbital, which in so small a cell gains up to 0.12 eV too much by exchange with itself, so it may be bound that much less.", "Where W has a partly filled d or f shell, its levels are less sure, since its structures and spins come from semilocal functionals, and a hybrid too can misplace such a shell. At a charge of +5 the correction for the cell's size is 2.9 eV. It takes the charge as a point, and hasn't been tested here at so high a charge, so what rests on that state is less sure than usual.", "These further numbers aren't settled. By HSE06's own states, at +6, +5, +4, +3, +2, +1, 0 and −1, (+1/0) lies 0.34 eV inside the conduction band. The energy of so spread an electron depends on the cell. At its one k-point, the perfect crystal's lowest empty level lies 0.29 eV above the conduction-band bottom, and the electron gains up to 0.12 eV by exchange with itself.", "The charge +3 is stable by only 0.04 eV, which is within this method's error, so it may not be stable at all. HSE06 often makes so wide a gap too narrow, by a few tenths of an eV or, in the widest, by over 2 eV, so levels may lie further from one edge or both than is given, and one just inside the true gap may be missed."], "on_the_method": {"known_error": "This sort of defect wasn't checked systematically, but donors' levels deeper than 0.1 eV were 0.3 eV from measured ones on average, and anion vacancies' 0.5 eV."}}, "run_times": {"this_property": ["Our DFT code, r²SCAN single point (10 atoms, 72 k-points): 7 s on 4 vCPUs (AMD EPYC).", "Our DFT code, HSE06 single point with band energies (10 atoms, 72 k-points, bands at 4 k-points): 72 s on 16 vCPUs (AMD EPYC).", "Our DFT code, r²SCAN single point with band energies (10 atoms, 150 k-points, bands at 4 k-points): 8 s on 4 vCPUs (AMD EPYC).", "Our DFT code, r²SCAN DFPT Γ-point phonons, permittivity and Born charges with their ground state (10 atoms, 120 k-points, further k-points of its own for the field's response): 31 s on 16 vCPUs (AMD EPYC).", "pydefect, finite-size charge corrections, 33 runs: 2 to 4 s each on 4 vCPUs, summing to 88 s.", "Its runs, timed or not, include those on the perfect crystal, and the semilocal search for the defect's structures."]}}